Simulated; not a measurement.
{"formula": "CrRu3Ga2", "space_group": "P4/mmm", "property": "Mössbauer parameters", "of": {"nucleus": "99Ru"}, "method": {"name": "r²SCAN", "program": "dft", "known_error": "In our tests its isomer shifts missed 11 measured ones by 0.06 mm/s on average, of a range of 1.9."}, "notes": ["The parameters are for atoms at rest. Velocities are for the γ ray of 89.4 keV. The coupling is eQVzz, for the excited level's tabulated quadrupole moment Q of +231 mb (Stone, IAEA, INDC(NDS)-0833, 2021). A site's number counts its element's sites in the structure's order.", "The hyperfine field rests on the calculated magnetic order, leaves out its orbital and dipolar parts, which can be as large, and isn't given as a value. In our tests on two oxides, with parallel spins, it was 0.9 and 2.9 times the measured one.", "The isomer shift is against Ru metal, from the density at the nucleus by a straight line that is fitted to the measured shifts of 11 sites. Four of those are complex ions, which we calculated in salts of our own choice. We haven't compared this nucleus's calculated couplings with measured ones.", "The gradients are those of the magnetic state, whose order, uneven filling of the orbitals or slight distortion can give a site a gradient or an asymmetry that the structure's symmetry forbids.", "The remaining notes are on the crystal's structure and ground state.", "r²SCAN puts the magnetic metals Cr, Fe and Co too low in energy beside many of their compounds, so one that has been made can seem unstable, most of all where that element is among its competing phases.", "r²SCAN can give a metal moments that are too large, or that the real one lacks, and can choose the wrong order."], "structure": {"cell": {"a": 2.975, "c": 9.039}, "sites": [["Cr", "1a", 0, 0, 0], ["Ru", "1d", 0.5, 0.5, 0.5], ["Ru", "2h", 0.5, 0.5, 0.1644], ["Ga", "2g", 0, 0, 0.3348]], "relaxed_in": "r²SCAN", "starting_structure": "a calculated one from the Alexandria database"}, "values": {"sites": {"Ru1": {"isomer_shift_mm_per_s": -0.58, "quadrupole_coupling_mm_per_s": 0.03, "Vzz_1e21_V_per_m2": 0.37, "asymmetry": 0, "Vzz_axis": "along c", "contact_hyperfine_field_T": null}, "Ru2": {"isomer_shift_mm_per_s": -0.27, "quadrupole_coupling_mm_per_s": -0.11, "Vzz_1e21_V_per_m2": -1.48, "asymmetry": 0, "Vzz_axis": "along c", "contact_hyperfine_field_T": null}}, "mean_isomer_shift_mm_per_s": -0.37}, "ground_state": {"method": "r²SCAN", "program": "dft", "energy_above_hull_meV_per_atom": 24, "magnetic_order": "ferromagnetic"}, "notes_on_the_results": {"notes": ["At Ru1 the calculation gives a contact hyperfine field of +1.2 T, counted as positive along the crystal's net spin moment.", "At Ru2 the calculation gives a contact hyperfine field of −4.4 T, counted as positive along the crystal's net spin moment.", "By Löwdin's projections, Ru1's d orbitals hold 7.54 electrons, and dxy + dx²−y² − (dxz + dyz)/2 − dz² is +0.01, with z along the axis of Vzz; Ru2's d orbitals hold 7.40 electrons, and dxy + dx²−y² − (dxz + dyz)/2 − dz² is −0.03, with z along the axis of Vzz. These counts move charge from anions to cations, so they compare only between sites with like neighbours, and to about 0.03 electron. A positive imbalance makes Vzz more positive, but uneven p orbitals, which aren't counted, often outweigh it."]}, "run_times": {"this_property": ["r²SCAN single point with electric field gradients, 2 runs (6 atoms, spin-polarised): 27 s (2,250 k-points) and 38 s (4,704 k-points) on 16 vCPUs (AMD EPYC).", "r²SCAN single point (6 atoms, 1,152 k-points, spin-polarised): 74 s on 4 vCPUs (Intel Xeon).", "Together these used 22 vCPU-minutes."]}}